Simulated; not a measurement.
{"formula": "Ca2AlSi3", "space_group": "Imm2", "property": "plasma frequency and Fermi velocity", "method": {"name": "r²SCAN", "program": "The DFT code and BoltzTraP2 26.3.1", "known_error": "In our tests on 28 metals, its plasma frequencies missed the measured ones by 13% in the median and were mostly too high, most of all in the magnets Fe and FeSn, at 1.7 and 2.6 times the measured."}, "notes": ["BoltzTraP2 interpolated the bands from 278 irreducible k-points. The sums over the Fermi surface are at 300 K, without spin–orbit coupling. The plasma frequency is Drude's, unscreened. All electrons are taken to have one mean free path λ, which isn't calculated. Correlations that make electrons heavier are left out."], "values": {"plasma_frequency_eV": 4.17, "rms_fermi_velocity_1e5_m_per_s": 7.04, "resistivity_times_mean_free_path_1e-16_ohm_m2": 20.6, "lowest_plasma_frequency_eV": 3.26, "highest_plasma_frequency_eV": 5.42, "resistivity_times_mean_free_path_along_best_axis_1e-16_ohm_m2": 12.3, "resistivity_times_mean_free_path_along_worst_axis_1e-16_ohm_m2": 32.3}, "structure": {"cell": {"a": 4.154, "b": 4.273, "c": 14.193}, "sites": [["Ca", "2a", 0, 0, 0], ["Ca", "2b", 0, 0.5, 0.2614], ["Al", "2a", 0, 0, 0.5899], ["Si", "2a", 0, 0, 0.4208], ["Si", "2b", 0, 0.5, 0.6745], ["Si", "2b", 0, 0.5, 0.8372]], "relaxed_in": "r²SCAN", "starting_structure": "a calculated one from the Alexandria database"}, "ground_state": {"method": "r²SCAN", "program": "dft", "energy_above_hull_meV_per_atom": 39, "magnetic_order": "none"}, "notes_on_the_results": {"notes": ["The plasma frequency is 5.42 eV along a, 3.47 along b and 3.26 along c, with a root mean square of 4.17. On their own k-mesh, these sums have 0.28 states per eV and atom at the Fermi level.", "The resistivity times λ is 12.3 × 10⁻¹⁶ Ω m² along a, 30.0 along b and 32.3 along c, with a harmonic mean of 20.6."]}, "run_times": {"this_property": ["r²SCAN single point with band energies (6 atoms, 392 k-points, bands at 110 k-points): 19 s on 4 vCPUs (AMD EPYC).", "r²SCAN single point with band energies, 2 runs (6 atoms, 392 k-points): 10 s (bands at 278 k-points) and 11 s (bands at 320 k-points) on 16 vCPUs (AMD EPYC).", "BoltzTraP2, band interpolation and Boltzmann transport, 2 runs (6 atoms, 3 bands): 6 s (110 irreducible k-points) and 6 s (278 irreducible k-points) on 4 vCPUs (AMD EPYC).", "Together these used 7.7 vCPU-minutes."]}}